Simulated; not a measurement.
{"formula": "YNiZn", "space_group": "Pmma", "property": "relaxed structure and formation energy", "method": {"name": "r²SCAN", "program": "dft", "known_error": "On alloys and other crystals with few anions or none in our tests, it missed measured formation enthalpies by 0.05 eV per atom and volumes by 1.5% on average. Its competing phases and elements may have used any of our builds. Put on one zero, their energies agreed within 0.13 meV per atom in nine of ten, but about one magnetic run in fifty ended in another state."}, "notes": ["A learned potential took the relaxation's first steps, and DFT finished it. No distortion of lower symmetry was looked for, except any that an order of spins or orbitals brings, so the crystal may be unstable against one.", "The hull is built from a list of measured and predicted phases of these elements, in the same method. Most of those were relaxed by a learned potential and then loosely by DFT, which in a few left the potential's cell as it was.", "In our tests the cohesive energies of 22 transition metals missed by 0.4 eV per atom on average, and a compound carries its elements' errors in proportion.", "The states at the Fermi level are averaged over about 0.1 eV.", "A label such as Y1 counts that element's sites, in the structure's order.", "The formation energy is relative to hcp Y (ferromagnetic in r²SCAN, unlike the real metal; the moments lower that metal by about 40 meV per Y atom), ferromagnetic fcc Ni and hcp Zn."], "values": {"formation_energy_eV_per_atom": -0.419, "energy_above_hull_meV_per_atom": 15, "cohesive_energy_eV_per_atom": 3.83, "band_gap_eV": 0.0, "states_at_fermi_level_per_eV_per_atom": 0.62, "unenhanced_sommerfeld_coefficient_mJ_per_K2_per_mol_of_atoms": 1.47, "density_g_per_cm3": 6.6, "volume_Å3_per_atom": 17.87, "magnetic_order": "none", "dimensions_of_bonding": 3, "is_polar": false, "nearest_neighbours_Å": {"Ni–Ni": 2.31, "Ni–Zn": 2.51, "Y–Ni": 2.77}, "neighbours": {"Y1": "5 Ni (4 at 2.77 and 1 at 2.91 Å), 6 Zn (2 at 3.08 and 4 at 3.09 Å) and 4 Y (2 at 3.66 and 2 at 3.67 Å)", "Y2": "5 Ni (1 at 2.85 and 4 at 2.90 Å), 6 Zn (2 at 3.12, 2 at 3.15 and 2 at 3.17 Å) and 6 Y at 3.57 to 3.81 Å", "Ni1": "6 Zn (2 at 2.51 and 4 at 2.52 Å) and 3 Y (2 at 2.85 and 1 at 2.91 Å)", "Ni2": "1 Ni at 2.31 Å, 2 Zn at 2.64 and 2.67 Å and 6 Y (2 at 2.77 and 4 at 2.90 Å)", "Zn1": "4 Ni (2 at 2.51 and 2 at 2.67 Å), 2 Zn at 2.89 Å and 6 Y (2 at 3.08 and 4 at 3.15 Å)", "Zn2": "3 Ni (2 at 2.52 and 1 at 2.64 Å), 2 Zn at 2.76 and 2.89 Å and 6 Y (2 at 3.09, 2 at 3.12 and 2 at 3.17 Å)"}, "lowest_mixture_of_other_formulas": [{"formula": "Y3Ni6Zn2", "space_group": "Im-3m", "share_of_atoms": 0.367, "formation_energy_eV_per_atom": -0.42, "structure_is_from": "Alexandria"}, {"formula": "Y2Ni2Zn", "space_group": "Immm", "share_of_atoms": 0.333, "formation_energy_eV_per_atom": -0.426, "structure_is_by_analogy": true}, {"formula": "YZn2", "space_group": "Imma", "share_of_atoms": 0.3, "formation_energy_eV_per_atom": -0.453, "structure_is_by_analogy": true}], "energy_above_that_mixture_meV_per_atom": 13}, "structure": {"cell": {"a": 12.123, "b": 3.81, "c": 6.962}, "sites": [["Y", "2e", 0.25, 0, 0.13], ["Y", "4i", 0.0442, 0, 0.7448], ["Ni", "2e", 0.25, 0, 0.5481], ["Ni", "4j", 0.0912, 0.5, 0.0484], ["Zn", "2f", 0.25, 0.5, 0.7833], ["Zn", "4j", 0.1363, 0.5, 0.419]], "relaxed_in": "r²SCAN", "before_relaxation": {"source": "a calculated one from the Alexandria database", "space_group": "Pmma", "cell": {"a": 12.337, "b": 3.803, "c": 7.022}, "sites": [["Y", "2e", 0.25, 0, 0.1342], ["Y", "4i", 0.0444, 0, 0.7463], ["Ni", "2e", 0.25, 0, 0.5502], ["Ni", "4j", 0.0916, 0.5, 0.0492], ["Zn", "2f", 0.25, 0.5, 0.7879], ["Zn", "4j", 0.1325, 0.5, 0.4205]]}}, "notes_on_the_results": {"notes": ["The crystal lies 15 meV per atom above another structure of this formula, one built by analogy with a form of YPdZn, in space group Pnma. That structure has a formation energy of −0.434 eV per atom and 17.6 Å³ per atom, and is listed with 12 atoms in its primitive cell. On its own mesh of k-points, that structure's gap is zero in r²SCAN.", "No lower state came from starting with parallel or opposed spins."]}, "run_times": {"relaxation_and_ground_state": ["The learned potential PET-OMat, first guess at the structure, which DFT may not use (18 atoms): 12 s on 4 vCPUs (AMD EPYC).", "r²SCAN single point, 4 runs (18 atoms): from 11 s (135 k-points, light settings) to 14 s (150 k-points, light settings) on 4 vCPUs (AMD EPYC), summing to 51 s.", "r²SCAN single point, 9 runs: from 8 s (18 atoms, 270 k-points) to 27 s (36 atoms, 75 k-points, spin-polarised, light settings) on 16 vCPUs (AMD EPYC), summing to 2.0 min.", "r²SCAN relaxation, 2 runs (18 atoms): 17 s (270 k-points, 5 steps) and 20 s (150 k-points, 6 steps) on 16 vCPUs (AMD EPYC).", "r²SCAN single point with band energies (18 atoms, 150 k-points, bands at 147 k-points): 16 s on 16 vCPUs (AMD EPYC).", "Together these used 51 vCPU-minutes."]}}